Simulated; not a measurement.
{"formula": "CaZnF4", "space_group": "I4_1/a", "property": "surface energy and band edges", "of": {"face": "(1 1 2)", "termination": "F, with 2 F at 0.38 Å beneath it as cut"}, "method": {"name": "r²SCAN on a slab, with HSE06 for the band edges that are marked so", "program": "dft", "known_error": "In our tests on ten faces, ionisation energies were on average 0.4 eV off in HSE06 and 0.8 in r²SCAN, and up to 1.1 and 1.7 too low (MgO), and seven faces' affinities 0.3 and 0.4 eV off on average, and up to 0.9 and 1.2; the surface energy is untested."}, "notes": ["The band edges are the crystal's own, and leave out the face's states in the gap.", "The cut breaks 8.1 Ca–F (2.32 to 2.37 Å) and 4.1 Zn–F (1.93 Å) bonds per nm², for the two new faces together.", "The slab is bare and stoichiometric. A learned potential (PET-OMat) chose its cut and starting positions, from which r²SCAN relaxed it, with its middle held. A reconstruction may have been missed.", "The remaining notes are on the crystal's structure and ground state.", "The gap of a halide in r²SCAN is typically 25 to 35% too narrow, by our tests."], "caution": "Some of these results are doubtful; see the notes after them.", "structure": {"origin_choice": 2, "cell": {"a": 5.256, "c": 10.988}, "sites": [["Ca", "4a", 0, 0.25, 0.125], ["Zn", "4b", 0, 0.25, 0.625], ["F", "16f", 0.1795, 0.0095, 0.2857]], "relaxed_in": "r²SCAN", "starting_structure": "a measured one from the Crystallography Open Database", "slab": {"atoms": 72, "thickness_A": 18.5, "surface_cell": {"a": 6.63, "b": 7.43, "gamma": 90.0}}}, "values": {"surface_energy_J_per_m2": 0.62, "ionisation_energy_eV": 9.15, "electron_affinity_eV": 3.09, "ionisation_energy_hse06_eV": 10.41, "electron_affinity_hse06_eV": 2.65, "gap_at_face_eV": 5.32, "filled_surface_states_above_valence_top_eV": 0.73, "tensile_surface_stress_averaged_over_directions_N_per_m": 1.0, "outer_atoms_move_out_from_slab_middle_A": {"F": 0.05}}, "ground_state": {"method": "r²SCAN", "program": "dft", "energy_above_hull_meV_per_atom": 13, "magnetic_order": "none"}, "notes_on_the_results": {"notes": ["The gap is wider than any in our tests, so the band edges may be off by more than in those.", "The remaining notes are on the crystal's structure and ground state.", "Learned potentials relaxed some other structures of this formula and put them higher, and DFT didn't calculate them, so one may still be lower."]}, "run_times": {"this_property": ["The learned potential PET-OMat, first guess at the structure, which DFT may not use (12 atoms): 9 s on 4 vCPUs (AMD EPYC).", "The learned potential PET-OMat, screening and relaxations of candidate slabs, 3 runs (at most 128 atoms): from 78 s (1 face) to 7.5 min (13 faces) on 16 vCPUs, summing to 10 min.", "r²SCAN relaxation in a fixed cell, 7 runs (cell with vacuum): from 12 s (24 atoms, 16 k-points, 5 steps) to 34 s (60 atoms, 12 k-points, 7 steps) on 16 vCPUs (AMD EPYC), summing to 2.7 min.", "r²SCAN single point, 7 runs: from 9 s (12 atoms, 80 k-points) to 29 s (48 atoms, 4 k-points, cell with vacuum) on 4 vCPUs (AMD EPYC), summing to 1.9 min.", "r²SCAN single point, 6 runs (cell with vacuum): from 8 s (36 atoms, 16 k-points) to 28 s (60 atoms, 16 k-points) on 16 vCPUs (AMD EPYC), summing to 1.8 min.", "r²SCAN single point with band energies, 3 runs (cell with vacuum): from 38 s (36 atoms, 16 k-points, bands at 38 k-points) to 80 s (72 atoms, 12 k-points, bands at 20 k-points) on 16 vCPUs (AMD EPYC), summing to 3.0 min.", "r²SCAN single point with band energies, 2 runs (12 atoms, bands at 1 k-point): 6 s (4×4×4 k-mesh) and 7 s (32 k-points) on 4 vCPUs (AMD EPYC).", "HSE06 single point (12 atoms, 32 k-points): 8 s on 16 vCPUs (AMD EPYC).", "HSE06 single point, 3 runs (cell with vacuum): from 1.7 min (24 atoms, 9 k-points) to 13 min (48 atoms, 4 k-points) on 16 vCPUs (AMD EPYC), summing to 20 min.", "Together these used 10 vCPU-hours.", "These runs were for 4 cuts of its faces together."]}}